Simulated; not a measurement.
{"formula": "Tl2FeHfO6", "space_group": "R3", "property": "Bader charges", "method": {"name": "r²SCAN+U (U = 2.5 eV on Fe), with Bader's analysis of the density", "program": "our DFT code", "known_error": "In our tests on over 100 crystals, our DFT code's and VASP's mean charges of an element differed by 0.01 e in the median, and by about 0.3 e at most, in perchlorates, where our DFT code's match a calculation with all the electrons."}, "notes": ["Sites are numbered by element in the order of the structure's list, and are given only where an element's atoms differ by 0.05 e or more.", "A Bader charge is not an oxidation state: in a salt it's usually smaller, and in an alloy it also counts how the atoms share the space.", "Our own script averages the atoms' charges, and gives any maximum of the density on a bond between two like atoms of a non-metal or metalloid to those atoms.", "Electrons between the atoms, as in an electride, count as an atom's unless the density has a maximum there.", "The values leave out spin–orbit coupling.", "The remaining notes are on the crystal's structure and ground state.", "r²SCAN+U can choose the wrong magnetic order, or give one to a crystal that really has none."], "caution": "The crystal's structure or ground state is in some doubt; see the notes after the results.", "values": {"mean_charges_e": {"Tl": 1.37, "Fe": 1.94, "Hf": 2.7, "O": -1.23}, "charges_of_unlike_sites_e": {"Tl1": 1.58, "Tl2": 1.16}, "mean_basin_volumes_Å3": {"Tl": 17.4, "Fe": 7.8, "Hf": 9.9, "O": 12.5}}, "structure": {"cell": {"a": 5.564, "c": 14.252}, "sites": [["Tl", "3a", 0, 0, 0], ["Tl", "3a", 0, 0, 0.4812], ["Fe", "3a", 0, 0, 0.7239], ["Hf", "3a", 0, 0, 0.2247], ["O", "9b", 0.0571, 0.3418, 0.3002], ["O", "9b", 0.0894, 0.7488, 0.7954]], "relaxed_in": "r²SCAN+U (U = 2.5 eV on Fe)", "starting_structure": "a calculated one from the Alexandria database"}, "ground_state": {"method": "r²SCAN+U", "program": "our DFT code", "energy_above_hull_meV_per_atom": 141, "magnetic_order": "antiferromagnetic"}, "notes_on_the_results": {"notes": ["The remaining notes are on the crystal's structure and ground state.", "The crystal comes out as a metal with its U, which suits insulators: a U favours moments, and an order of charges or orbitals that would open a gap can be missed."]}, "run_times": {"this_property": ["Our DFT code, r²SCAN+U single point with Bader charges (20 atoms, 392 k-points, spin-polarised): 2.6 min on 16 vCPUs (Intel Xeon)."]}}